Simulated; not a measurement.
{"formula": "Mg2Si5N8", "space_group": "Cc", "property": "infrared spectrum", "method": {"name": "r²SCAN, from the harmonic vibrations at Γ and the Born charges", "program": "dft", "known_error": "In our tests of r²SCAN on 200 measured infrared and Raman lines of 41 crystals, half of the frequencies were within 1.6% and nine in ten within 7%, soft ones worst, but no intensity was compared with a measurement."}, "notes": ["By symmetry, the optical modes are 43A′ + 44A″, seen in both Raman and infrared spectra.", "Only a few kinds of bond are examined in naming a mode's motion, so it may also stretch others.", "The lines are at their harmonic, transverse frequencies. Stability away from Γ wasn't calculated. Intensities are areas, averaged over directions and for a mole of the formula as it's written. A relative one has the largest as 100. Brackets give the direction of the field that is absorbed. Only the main shares of the kinetic energy are given.", "The remaining notes are on the crystal's structure and ground state.", "The gap in r²SCAN is typically 20 to 30% too narrow, by our tests."], "values": {"infrared_active_lines": 87, "strongest_line_cm-1": 865, "its_intensity_km_per_mol": 2404, "total_intensity_km_per_mol": 17324, "highest_polar_longitudinal_frequency_cm-1": 1124, "lines": [{"frequency_cm-1": 86, "symmetry": "A″ (∥ b)", "relative_intensity": 1, "raman_active": true, "kinetic_energy": "Mg 41%, N 41%, Si 18%"}, {"frequency_cm-1": 136, "symmetry": "A′ (⊥ b)", "relative_intensity": 9, "raman_active": true, "kinetic_energy": "Mg 73%, N 16%"}, {"frequency_cm-1": 156, "symmetry": "A″ (∥ b)", "relative_intensity": 0, "raman_active": true, "kinetic_energy": "N 44%, Si 36%, Mg 20%"}, {"frequency_cm-1": 164, "symmetry": "A′ (⊥ b)", "relative_intensity": 0, "raman_active": true, "kinetic_energy": "Mg 68%, N 21%"}, {"frequency_cm-1": 173, "symmetry": "A″ (∥ b)", "relative_intensity": 0, "raman_active": true, "kinetic_energy": "Mg 85%"}, {"frequency_cm-1": 177, "symmetry": "A′ (⊥ b)", "relative_intensity": 2, "raman_active": true, "kinetic_energy": "N 57%, Mg 34%"}, {"frequency_cm-1": 205, "symmetry": "A″ (∥ b)", "relative_intensity": 0, "raman_active": true, "kinetic_energy": "Mg 43%, N 41%, Si 17%"}, {"frequency_cm-1": 208, "symmetry": "A′ (⊥ b)", "relative_intensity": 1, "raman_active": true, "kinetic_energy": "N 45%, Si 43%"}, {"frequency_cm-1": 220, "symmetry": "A′ (⊥ b)", "relative_intensity": 2, "raman_active": true, "kinetic_energy": "N 40%, Si 33%, Mg 26%"}, {"frequency_cm-1": 221, "symmetry": "A″ (∥ b)", "relative_intensity": 0, "raman_active": true, "kinetic_energy": "Mg 57%, N 23%, Si 20%"}, {"frequency_cm-1": 238, "symmetry": "A″ (∥ b)", "relative_intensity": 0, "raman_active": true, "kinetic_energy": "Mg 46%, N 29%, Si 24%"}, {"frequency_cm-1": 245, "symmetry": "A′ (⊥ b)", "relative_intensity": 4, "raman_active": true, "kinetic_energy": "Mg 56%, N 29%"}, {"frequency_cm-1": 260, "symmetry": "A′ (⊥ b)", "relative_intensity": 2, "raman_active": true, "kinetic_energy": "Mg 56%, N 23%, Si 21%"}, {"frequency_cm-1": 273, "symmetry": "A″ (∥ b)", "relative_intensity": 1, "raman_active": true, "kinetic_energy": "N 52%, Mg 25%, Si 23%"}, {"frequency_cm-1": 283, "symmetry": "A″ (∥ b)", "relative_intensity": 0, "raman_active": true, "kinetic_energy": "N 42%, Si 36%, Mg 21%"}, {"frequency_cm-1": 292, "symmetry": "A′ (⊥ b)", "relative_intensity": 3, "raman_active": true, "kinetic_energy": "Si 42%, N 32%, Mg 26%"}, {"frequency_cm-1": 298, "symmetry": "A′ (⊥ b)", "relative_intensity": 0, "raman_active": true, "kinetic_energy": "N 45%, Si 29%, Mg 26%"}, {"frequency_cm-1": 301, "symmetry": "A″ (∥ b)", "relative_intensity": 0, "raman_active": true, "kinetic_energy": "Mg 39%, N 31%, Si 30%"}, {"frequency_cm-1": 314, "symmetry": "A′ (⊥ b)", "relative_intensity": 0, "raman_active": true, "kinetic_energy": "Si 52%, N 38%"}, {"frequency_cm-1": 320, "symmetry": "A″ (∥ b)", "relative_intensity": 0, "raman_active": true, "kinetic_energy": "N 40%, Si 35%, Mg 25%"}, {"frequency_cm-1": 324, "symmetry": "A″ (∥ b)", "relative_intensity": 0, "raman_active": true, "kinetic_energy": "Si 50%, N 39%"}, {"frequency_cm-1": 339, "symmetry": "A″ (∥ b)", "relative_intensity": 0, "raman_active": true, "kinetic_energy": "Si 63%, N 31%"}, {"frequency_cm-1": 344, "symmetry": "A′ (⊥ b)", "relative_intensity": 6, "raman_active": true, "kinetic_energy": "N 63%, Si 20%, Mg 18%"}, {"frequency_cm-1": 354, "symmetry": "A′ (⊥ b)", "relative_intensity": 0, "raman_active": true, "kinetic_energy": "N 51%, Mg 34%, Si 15%"}, {"frequency_cm-1": 366, "symmetry": "A″ (∥ b)", "relative_intensity": 2, "raman_active": true, "kinetic_energy": "N 70%, Si 28%"}, {"frequency_cm-1": 368, "symmetry": "A′ (⊥ b)", "relative_intensity": 0, "raman_active": true, "kinetic_energy": "Si 51%, N 33%, Mg 16%"}, {"frequency_cm-1": 383, "symmetry": "A″ (∥ b)", "relative_intensity": 0, "raman_active": true, "kinetic_energy": "N 45%, Si 28%, Mg 27%"}, {"frequency_cm-1": 389, "symmetry": "A′ (⊥ b)", "relative_intensity": 9, "raman_active": true, "kinetic_energy": "N 54%, Si 31%, Mg 15%"}, {"frequency_cm-1": 398, "symmetry": "A″ (∥ b)", "relative_intensity": 0, "raman_active": true, "kinetic_energy": "N 56%, Si 34%"}, {"frequency_cm-1": 412, "symmetry": "A″ (∥ b)", "relative_intensity": 0, "raman_active": true, "kinetic_energy": "Mg 56%, N 27%, Si 18%"}, {"frequency_cm-1": 417, "symmetry": "A′ (⊥ b)", "relative_intensity": 4, "raman_active": true, "kinetic_energy": "N 58%, Si 38%"}, {"frequency_cm-1": 419, "symmetry": "A″ (∥ b)", "relative_intensity": 6, "raman_active": true, "kinetic_energy": "N 52%, Si 41%"}, {"frequency_cm-1": 432, "symmetry": "A′ (⊥ b)", "relative_intensity": 0, "raman_active": true, "kinetic_energy": "N 44%, Si 41%, Mg 15%"}, {"frequency_cm-1": 435, "symmetry": "A″ (∥ b)", "relative_intensity": 0, "raman_active": true, "kinetic_energy": "Si 49%, N 38%"}, {"frequency_cm-1": 441, "symmetry": "A′ (⊥ b)", "relative_intensity": 6, "raman_active": true, "kinetic_energy": "Si 56%, N 37%"}, {"frequency_cm-1": 457, "symmetry": "A′ (⊥ b)", "relative_intensity": 17, "raman_active": true, "kinetic_energy": "N 53%, Si 33%"}, {"frequency_cm-1": 458, "symmetry": "A″ (∥ b)", "relative_intensity": 0, "raman_active": true, "kinetic_energy": "N 50%, Si 47%"}, {"frequency_cm-1": 469, "symmetry": "A′ (⊥ b)", "relative_intensity": 10, "raman_active": true, "kinetic_energy": "N 62%, Si 37%"}, {"frequency_cm-1": 471, "symmetry": "A″ (∥ b)", "relative_intensity": 1, "raman_active": true, "kinetic_energy": "N 58%, Si 40%"}, {"frequency_cm-1": 474, "symmetry": "A″ (∥ b)", "relative_intensity": 1, "raman_active": true, "kinetic_energy": "Si 51%, N 45%"}, {"frequency_cm-1": 489, "symmetry": "A′ (⊥ b)", "relative_intensity": 1, "raman_active": true, "kinetic_energy": "Si 42%, N 40%, Mg 18%"}, {"frequency_cm-1": 498, "symmetry": "A″ (∥ b)", "relative_intensity": 10, "raman_active": true, "kinetic_energy": "N 56%, Si 30%"}, {"frequency_cm-1": 499, "symmetry": "A′ (⊥ b)", "relative_intensity": 2, "raman_active": true, "kinetic_energy": "N 54%, Si 43%"}, {"frequency_cm-1": 519, "symmetry": "A′ (⊥ b)", "relative_intensity": 3, "raman_active": true, "kinetic_energy": "N 55%, Si 35%"}, {"frequency_cm-1": 536, "symmetry": "A″ (∥ b)", "relative_intensity": 3, "raman_active": true, "kinetic_energy": "N 50%, Si 46%"}, {"frequency_cm-1": 543, "symmetry": "A′ (⊥ b)", "relative_intensity": 6, "raman_active": true, "kinetic_energy": "N 50%, Si 37%"}, {"frequency_cm-1": 557, "symmetry": "A″ (∥ b)", "relative_intensity": 5, "raman_active": true, "kinetic_energy": "Si 49%, N 46%"}, {"frequency_cm-1": 563, "symmetry": "A″ (∥ b)", "relative_intensity": 0, "raman_active": true, "kinetic_energy": "N 60%, Si 35%"}, {"frequency_cm-1": 585, "symmetry": "A″ (∥ b)", "relative_intensity": 4, "raman_active": true, "kinetic_energy": "Si 52%, N 39%"}, {"frequency_cm-1": 596, "symmetry": "A′ (⊥ b)", "relative_intensity": 2, "raman_active": true, "kinetic_energy": "Si 48%, N 45%"}, {"frequency_cm-1": 621, "symmetry": "A′ (⊥ b)", "relative_intensity": 9, "raman_active": true, "kinetic_energy": "Si 62%, N 36%"}, {"frequency_cm-1": 644, "symmetry": "A″ (∥ b)", "relative_intensity": 0, "raman_active": true, "kinetic_energy": "Si 71%, N 28%"}, {"frequency_cm-1": 672, "symmetry": "A′ (⊥ b)", "relative_intensity": 4, "raman_active": true, "kinetic_energy": "Si 63%, N 36%"}, {"frequency_cm-1": 688, "symmetry": "A″ (∥ b)", "relative_intensity": 1, "raman_active": true, "kinetic_energy": "N 52%, Si 47%"}, {"frequency_cm-1": 693, "symmetry": "A′ (⊥ b)", "relative_intensity": 1, "raman_active": true, "kinetic_energy": "Si 78%, N 22%"}, {"frequency_cm-1": 699, "symmetry": "A″ (∥ b)", "relative_intensity": 0, "raman_active": true, "kinetic_energy": "Si 53%, N 46%"}, {"frequency_cm-1": 722, "symmetry": "A′ (⊥ b)", "relative_intensity": 13, "raman_active": true, "kinetic_energy": "N 61%, Si 38%"}, {"frequency_cm-1": 733, "symmetry": "A″ (∥ b)", "relative_intensity": 49, "raman_active": true, "kinetic_energy": "N 57%, Si 42%", "motion": "stretches Si–N"}, {"frequency_cm-1": 735, "symmetry": "A′ (⊥ b)", "relative_intensity": 10, "raman_active": true, "kinetic_energy": "Si 55%, N 45%", "motion": "stretches Si–N"}, {"frequency_cm-1": 753, "symmetry": "A′ (⊥ b)", "relative_intensity": 11, "raman_active": true, "kinetic_energy": "N 55%, Si 45%", "motion": "stretches Si–N"}, {"frequency_cm-1": 759, "symmetry": "A″ (∥ b)", "relative_intensity": 5, "raman_active": true, "kinetic_energy": "N 62%, Si 37%", "motion": "stretches Si–N"}, {"frequency_cm-1": 772, "symmetry": "A′ (⊥ b)", "relative_intensity": 8, "raman_active": true, "kinetic_energy": "N 58%, Si 42%", "motion": "stretches Si–N"}, {"frequency_cm-1": 810, "symmetry": "A″ (∥ b)", "relative_intensity": 13, "raman_active": true, "kinetic_energy": "N 63%, Si 37%", "motion": "stretches Si–N"}, {"frequency_cm-1": 819, "symmetry": "A′ (⊥ b)", "relative_intensity": 28, "raman_active": true, "kinetic_energy": "N 76%, Si 24%", "motion": "stretches Si–N"}, {"frequency_cm-1": 838, "symmetry": "A″ (∥ b)", "relative_intensity": 36, "raman_active": true, "kinetic_energy": "N 73%, Si 27%", "motion": "stretches Si–N"}, {"frequency_cm-1": 855, "symmetry": "A′ (⊥ b)", "relative_intensity": 56, "raman_active": true, "kinetic_energy": "N 77%, Si 23%", "motion": "stretches Si–N"}, {"frequency_cm-1": 863, "symmetry": "A″ (∥ b)", "relative_intensity": 4, "raman_active": true, "kinetic_energy": "N 77%, Si 23%", "motion": "stretches Si–N"}, {"frequency_cm-1": 865, "symmetry": "A′ (⊥ b)", "relative_intensity": 100, "raman_active": true, "kinetic_energy": "N 77%, Si 23%", "motion": "stretches Si–N"}, {"frequency_cm-1": 882, "symmetry": "A′ (⊥ b)", "relative_intensity": 30, "raman_active": true, "kinetic_energy": "N 80%, Si 20%", "motion": "stretches Si–N"}, {"frequency_cm-1": 886, "symmetry": "A″ (∥ b)", "relative_intensity": 3, "raman_active": true, "kinetic_energy": "N 78%, Si 22%", "motion": "stretches Si–N"}, {"frequency_cm-1": 898, "symmetry": "A″ (∥ b)", "relative_intensity": 0, "raman_active": true, "kinetic_energy": "N 76%, Si 24%", "motion": "stretches Si–N"}, {"frequency_cm-1": 902, "symmetry": "A′ (⊥ b)", "relative_intensity": 11, "raman_active": true, "kinetic_energy": "N 79%, Si 21%", "motion": "stretches Si–N"}, {"frequency_cm-1": 912, "symmetry": "A′ (⊥ b)", "relative_intensity": 43, "raman_active": true, "kinetic_energy": "N 77%, Si 23%", "motion": "stretches Si–N"}, {"frequency_cm-1": 920, "symmetry": "A″ (∥ b)", "relative_intensity": 0, "raman_active": true, "kinetic_energy": "N 80%, Si 19%", "motion": "stretches Si–N"}, {"frequency_cm-1": 933, "symmetry": "A″ (∥ b)", "relative_intensity": 5, "raman_active": true, "kinetic_energy": "N 75%, Si 24%", "motion": "stretches Si–N"}, {"frequency_cm-1": 936, "symmetry": "A′ (⊥ b)", "relative_intensity": 22, "raman_active": true, "kinetic_energy": "N 88%", "motion": "stretches Si–N"}, {"frequency_cm-1": 962, "symmetry": "A″ (∥ b)", "relative_intensity": 34, "raman_active": true, "kinetic_energy": "N 79%, Si 21%", "motion": "stretches Si–N"}, {"frequency_cm-1": 965, "symmetry": "A′ (⊥ b)", "relative_intensity": 22, "raman_active": true, "kinetic_energy": "N 80%, Si 20%", "motion": "stretches Si–N"}, {"frequency_cm-1": 973, "symmetry": "A′ (⊥ b)", "relative_intensity": 26, "raman_active": true, "kinetic_energy": "N 84%, Si 16%", "motion": "stretches Si–N"}, {"frequency_cm-1": 975, "symmetry": "A″ (∥ b)", "relative_intensity": 17, "raman_active": true, "kinetic_energy": "N 81%, Si 19%", "motion": "stretches Si–N"}, {"frequency_cm-1": 1000, "symmetry": "A′ (⊥ b)", "relative_intensity": 3, "raman_active": true, "kinetic_energy": "N 87%", "motion": "stretches Si–N"}, {"frequency_cm-1": 1010, "symmetry": "A″ (∥ b)", "relative_intensity": 10, "raman_active": true, "kinetic_energy": "N 84%, Si 16%", "motion": "stretches Si–N"}, {"frequency_cm-1": 1036, "symmetry": "A″ (∥ b)", "relative_intensity": 2, "raman_active": true, "kinetic_energy": "N 79%, Si 21%", "motion": "stretches Si–N"}, {"frequency_cm-1": 1046, "symmetry": "A′ (⊥ b)", "relative_intensity": 4, "raman_active": true, "kinetic_energy": "N 77%, Si 23%", "motion": "stretches Si–N"}, {"frequency_cm-1": 1058, "symmetry": "A″ (∥ b)", "relative_intensity": 1, "raman_active": true, "kinetic_energy": "N 75%, Si 25%", "motion": "stretches Si–N"}, {"frequency_cm-1": 1071, "symmetry": "A″ (∥ b)", "relative_intensity": 0, "raman_active": true, "kinetic_energy": "N 84%, Si 16%", "motion": "stretches Si–N"}, {"frequency_cm-1": 1073, "symmetry": "A′ (⊥ b)", "relative_intensity": 6, "raman_active": true, "kinetic_energy": "N 88%", "motion": "stretches Si–N"}]}, "structure": {"cell": {"a": 14.104, "b": 5.356, "c": 9.542, "beta": 110.98}, "sites": [["Mg", "4a", 0, 0.2368, 0], ["Mg", "4a", 0.0514, 0.2595, 0.6291], ["Si", "4a", 0.0288, 0.2249, 0.3183], ["Si", "4a", 0.2192, 0.0047, 0.0171], ["Si", "4a", 0.2253, 0.3119, 0.271], ["Si", "4a", 0.3319, 0.1856, 0.823], ["Si", "4a", 0.3348, 0.4938, 0.5812], ["N", "4a", 0.0937, 0.0455, 0.4749], ["N", "4a", 0.1007, 0.3964, 0.2335], ["N", "4a", 0.2461, 0.0152, 0.3549], ["N", "4a", 0.2585, 0.2783, 0.1142], ["N", "4a", 0.2898, 0.2257, 0.6319], ["N", "4a", 0.3165, 0.4858, 0.891], ["N", "4a", 0.4561, 0.0886, 0.8958], ["N", "4a", 0.4628, 0.4819, 0.6742]], "relaxed_in": "r²SCAN", "starting_structure": "a calculated one from the Open Quantum Materials Database"}, "ground_state": {"method": "r²SCAN", "program": "dft", "energy_above_hull_meV_per_atom": 56, "magnetic_order": "none"}, "notes_on_the_results": {"notes": ["The Born charges, as means over directions and each element's atoms, are 2.07 for Mg, 3.16 for Si and −2.49 for N. A line's dipole needn't follow from the mean Born charges, since their principal values run from −3.32 to −1.52 for N."]}, "run_times": {"this_property": ["r²SCAN DFPT Γ-point phonons, permittivity and Born charges with their ground state (30 atoms, 30 k-points, further k-points of its own for the field's response): 1.7 min on 16 vCPUs (AMD EPYC)."]}}